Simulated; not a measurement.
{"formula": "Si2ON2", "space_group": "Cmc2_1", "property": "the elastic constants, and the bulk, shear and Young's moduli", "method": {"name": "small strains, starting from the crystal as relaxed in revPBE", "program": "our DFT code", "run_in": "revPBE", "as_run": ["Our DFT code strained the relaxed crystal, in revPBE."], "in_general": "The cell is strained slightly along each independent direction, its atoms are relaxed, and the elastic constants are read from the stresses, in the ground state's own method and magnetic order. The moduli are Hill's means for a dense polycrystal at 0 K. They say how a perfect crystal gives at first, and nothing of when it yields or breaks. Our DFT code, VASP or ABINIT gives the forces and stresses, and our own scripts fit the constants to them. Outside our DFT code they also relax the atoms, and they correct VASP's stress for its cutoff."}, "notes": ["Our DFT code strained the relaxed crystal, in revPBE."], "values": {"bulk_modulus_in_GPa": 133, "shear_modulus_in_GPa": 94, "Young's_modulus_in_GPa": 228}, "structure": {"cell": {"a": 9.001, "b": 5.573, "c": 4.919}, "sites": [["Si", "8b", 0.1771, 0.1501, 0], ["O", "4a", 0, 0.2087, 0.0489], ["N", "8b", 0.2198, 0.1234, 0.6561]], "relaxed_in": "revPBE", "starting_structure": "a measured one from the Crystallography Open Database"}, "notes_on_the_results": {"notes": ["Elastic constants in GPa (atoms relaxed under strains of about 1%, x along a and y in the plane of a and b): C₁₁ = 306, C₁₂ = 82.0, C₁₃ = 52.8, C₂₂ = 242, C₂₃ = 36.8, C₃₃ = 311, C₄₄ = 130, C₅₅ = 59.7, C₆₆ = 73.3.", "A polycrystal, by Hill's mean: bulk modulus 133 GPa, shear modulus 93.7 GPa, Young's modulus 228 GPa, Poisson's ratio 0.21."]}, "run_times": {"this_calculation": ["Our DFT code, revPBE relaxation in a fixed cell for the elastic constants, 7 runs (10 atoms, 160 k-points): from 7 s (1 step) to 22 s (5 steps) on 4 vCPUs (AMD EPYC), summing to 1.9 min."]}}